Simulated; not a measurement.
{"formula": "Nb2VS6", "space_group": "C2/m", "property": "plasma frequency and Fermi velocity", "method": {"name": "r²SCAN+rVV10", "program": "The DFT code and BoltzTraP2 26.3.1", "known_error": "In our tests on 28 metals, its plasma frequencies missed the measured ones by 13% in the median and were mostly too high, most of all in the magnets Fe and FeSn, at 1.7 and 2.6 times the measured."}, "notes": ["BoltzTraP2 interpolated the bands from 902 irreducible k-points. The sums over the Fermi surface are at 300 K, without spin–orbit coupling. The plasma frequency is Drude's, unscreened. All electrons are taken to have one mean free path λ, which isn't calculated. Correlations that make electrons heavier are left out.", "These are the figures of the magnetic order that is given, and can change much with that order.", "The remaining notes are on the crystal's structure and ground state.", "Without a U, r²SCAN+rVV10 can turn an insulating sulfide or selenide with moments into a metal, as r²SCAN did GaV₄S₈ in our tests, though most such metals had no gap in HSE06 either.", "r²SCAN+rVV10 can give a metal moments that are too large, or that the real one lacks, and can choose the wrong order."], "caution": "The crystal's structure or ground state is in some doubt; see the notes after the results.", "values": {"plasma_frequency_eV": 1.36, "rms_fermi_velocity_1e5_m_per_s": 1.79, "resistivity_times_mean_free_path_1e-16_ohm_m2": 58.2, "lowest_plasma_frequency_eV": 0.46, "highest_plasma_frequency_eV": 2.1, "resistivity_times_mean_free_path_along_best_axis_1e-16_ohm_m2": 24.6, "resistivity_times_mean_free_path_along_worst_axis_1e-16_ohm_m2": 432}, "structure": {"cell": {"a": 15.569, "b": 3.387, "c": 7.136, "beta": 107.96}, "sites": [["Nb", "4i", 0.348, 0, 0.6816], ["V", "2a", 0, 0, 0], ["S", "4i", 0.1629, 0, 0.0793], ["S", "4i", 0.1706, 0, 0.5792], ["S", "4i", 0.505, 0, 0.7571]], "relaxed_in": "r²SCAN+rVV10", "starting_structure": "a calculated one from the Alexandria database"}, "ground_state": {"method": "r²SCAN+rVV10", "program": "dft", "energy_above_hull_meV_per_atom": 52, "magnetic_order": "antiferromagnetic"}, "notes_on_the_results": {"notes": ["The plasma frequency is 2.10 eV along b, 0.96 at 5° from the normal to the ab plane and 0.46 at 5° from a, with a root mean square of 1.36. On their own k-mesh, these sums have 0.44 states per eV and atom at the Fermi level.", "The resistivity times λ is 24.6 × 10⁻¹⁶ Ω m² along b, 117 at 5° from the normal to the ab plane and 432 at 5° from a, with a harmonic mean of 58.2.", "The remaining notes are on the crystal's structure and ground state.", "In its magnetic order, a distortion shifts atoms by up to 0.02 Å, which is averaged out in the structure that is given."]}, "run_times": {"this_property": ["r²SCAN+rVV10 single point with band energies, 6 runs (18 atoms, 294 k-points, spin-polarised): from 61 s (bands at 122 k-points) to 89 s (bands at 451 k-points) on 16 vCPUs (AMD EPYC), summing to 7.5 min.", "BoltzTraP2, band interpolation and Boltzmann transport, 3 runs (18 atoms, 12 bands): from 4 s (122 irreducible k-points) to 8 s (902 irreducible k-points) on 4 vCPUs (AMD EPYC), summing to 16 s.", "Together these used 2.0 vCPU-hours."]}}